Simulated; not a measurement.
{"material": "amorphous WO₃", "defect": "Zr in place of W", "method": "These results are calculated by density functional theory, in the hybrid HSE06 unless a key names another functional. The film is modelled by 6 periodic cells, with no surface, which were chosen from 7 for a low energy and a wide gap. First the learned potential PET-MAD-S 1.6 quenched them from the melt at about 70 K/ps, with springs to keep hot anions from pairing. r²SCAN then aged each by keeping whichever of over 100 local disturbances lowered it, and r²SCAN+rVV10 relaxed it to zero stress. Plain r²SCAN then relaxed its atoms once more. Each site is a random W atom of a cell. The film only relaxes about the defect, and isn't melted or annealed with it, so an impurity that was there during growth may be bonded otherwise. Our plane-wave PAW DFT code relaxed each charge at fixed volume and spin, first in r²SCAN (500 eV) from distorted starts and from the neighbouring charges' structures, and then in HSE06 (450 eV) from the best of those, at Γ. Spin–orbit coupling and zero-point motion are left out. Charged cells have Kumagai and Oba's correction, and vertical levels that of Gake et al., both in our own code, with the film's dielectric constants from perturbation theory in r²SCAN, at Γ in one to three of its cells.", "known_error": "In our tests, mostly on vacancies, H and main-group guests in oxides and nitrides, a site's thermodynamic level in HSE06 moved by 0.05 eV in VASP at the same structures (root mean square), by 0.2 in a cell four times as large, and by 0.2 with 60% more starts, which moved a mean of six sites by 0.1. Most hardly moved, and a few by 1 eV or more. Those starts moved HSE06's vertical levels by 0.4 eV, and formation energies in both HSE06 and r²SCAN by 0.2, apart from two sites in Si₃N₄. Where we compared them, HSE06's gaps of such cells lay from about 1.5 eV under measured ones (SiO₂ and AlN) to about 1 over (Nb₂O₅), so whether a level near an edge is in a real film's gap isn't settled.", "check_against_measurements": "In HSE06, eleven vertical levels in amorphous oxides were 0.9 eV from measured absorption, photoemission and detrapping energies (root mean square), which misses our bar of 0.6, though an absorption also has the attraction that these leave out. The error in a change was 1.2 eV, against 2.1 for predicting none. HSE06's thermodynamic levels in two silicate glasses failed against redox potentials in melts: under 80% of pairs were in order, and changes were worse than predicting none. A melt compensates each charge and these cells don't, and the errors follow the defect's charge, by about 1 eV for each unit.", "definitions": "A level is the Fermi level at which two relaxed charges are equal in energy, whatever barrier lies between them. A vertical level keeps the atoms of its first charge, and has no attraction between electron and hole. Each method's edges are its own highest filled and lowest empty levels of the same cell with nothing added. They can be tail states, and they and the film's own traps can lie on the miscoordinated atoms that a fast quench leaves. U is the level at which a charge gains an electron less that at which it loses one. It is given only at sites where every carrier is on or beside the defect, and the spin on the Zr changes in both steps with no bond between anions made or broken, so its mean needn't be the difference of the mean levels. A carrier counts as spread if under about half of it lies in a sphere of 15 atoms' volume. So small a cell can't hold a shallow, hydrogen-like state. A state with no unpaired electron is spin-restricted. Each method has its own state of each charge, which is the lowest that it found, except that one with a spread carrier has to be 0.7 eV lower to count, and one with a carrier trapped elsewhere 0.5 eV. Charges that weren't tried can be lower, as the film itself can trap further carriers. A bond is any contact within 0.45 Å of the covalent radii's sum that no third atom bridges at over 80°. Formation energies have the Fermi level at the method's own valence edge, and exchange atoms with ω-Zr and bcc W. They leave out what the glass itself gained, where undoing the defect shows a gain. If the Zr held all the change, its formal valence would be the charge plus 6. An atom's spin or share is that in its Voronoi cell.", "charges_tried": ["0", "−1", "−2", "−3"], "site": "6 of 6", "place_angstrom": [5.53, 9.05, 2.37], "bonds_of_the_W_that_was_there_in_r2scan": "O at 1.69, O at 1.82, O at 1.86, O at 1.96, O at 1.99, O at 2.69 Å", "the_host_cells_atoms_by_number_of_bonds_in_r2scan": {"O": {"1": 21, "2": 57, "3": 3}, "W": {"4": 4, "5": 10, "6": 13}}, "structure_before_relaxing_made_from_the_r2scan_host": {"lattice_angstrom": [[12.818, -0.626, 0.386], [-0.634, 13.418, -0.146], [0.397, -0.143, 13.068]], "positions_angstrom": {"O1": [1.51, 5.16, 4.54], "O2": [4.55, 10.48, 3.05], "O3": [9.74, 9.79, 2.03], "O4": [10.99, 12.22, 1.37], "O5": [0.11, 6.34, 6.6], "O6": [12.67, 10.28, 1.4], "O7": [3.08, 13.55, 7.87], "O8": [0.74, 8.16, 2.77], "O9": [7.07, 10.0, 2.17], "O10": [9.64, 12.09, 12.38], "O11": [1.46, 9.26, 10.87], "O12": [0.06, 8.62, 5.39], "O13": [5.07, 10.85, 0.42], "O14": [7.03, 4.53, 1.47], "O15": [9.37, 3.43, 2.21], "O16": [4.3, 1.3, 5.7], "O17": [1.73, 8.74, 7.62], "O18": [1.25, 0.39, 7.02], "O19": [3.68, 3.66, 4.48], "O20": [5.0, 13.12, 2.47], "O21": [11.99, 0.79, 12.95], "O22": [4.02, 8.7, 11.58], "O23": [7.78, 6.25, 3.57], "O24": [12.68, 12.21, 3.57], "O25": [4.4, 11.35, 11.08], "O26": [12.05, 1.22, 8.35], "O27": [1.98, 10.83, 3.9], "O28": [2.11, 11.34, 6.67], "O29": [3.83, 9.26, 5.94], "O30": [6.47, 2.17, 0.2], "O31": [-1.19, 9.17, 7.66], "O32": [0.16, 3.59, 6.24], "O33": [1.64, 0.34, 9.79], "O34": [12.13, 8.07, 13.01], "O35": [10.97, 7.43, 2.47], "O36": [5.68, 8.25, 3.86], "O37": [4.65, 11.35, 7.49], "O38": [1.65, 1.95, 4.9], "O39": [4.26, 2.11, 2.54], "O40": [10.07, 9.41, 12.48], "O41": [11.84, 9.55, 3.78], "O42": [2.25, 11.33, 9.26], "O43": [6.48, 0.33, 7.08], "O44": [8.61, 3.79, -0.59], "O45": [3.12, 0.14, 3.64], "O46": [8.27, 9.63, 4.52], "O47": [7.62, 7.46, 6.26], "O48": [11.5, 10.67, 6.2], "O49": [10.76, 1.0, 2.56], "O50": [3.85, 9.32, 8.99], "O51": [3.88, 8.53, 1.45], "O52": [2.83, 11.77, 1.5], "O53": [11.77, -0.79, 10.61], "O54": [11.85, 0.47, 5.69], "O55": [2.2, 6.17, 1.03], "O56": [5.01, 5.5, 3.34], "O57": [4.21, 12.28, 4.95], "O58": [10.28, 10.19, 9.89], "O59": [10.66, 4.45, 6.4], "O60": [8.38, 12.39, 1.83], "O61": [3.65, 6.07, 6.01], "O62": [10.01, 11.61, 3.8], "O63": [8.9, 14.14, 9.65], "O64": [2.97, 7.12, 3.47], "O65": [6.19, 7.43, 1.42], "O66": [2.41, 10.97, 12.31], "O67": [12.0, 5.85, 4.47], "O68": [-0.27, 11.7, 8.21], "O69": [11.75, 3.27, 4.19], "O70": [9.22, 2.01, 4.72], "O71": [12.84, 6.61, 9.52], "O72": [7.07, 1.95, 2.59], "O73": [10.3, 7.69, 5.16], "O74": [7.84, -1.38, 4.37], "O75": [8.83, 7.29, 0.8], "O76": [4.69, 13.44, 13.09], "O77": [9.98, 12.03, 7.99], "O78": [1.44, 8.76, 0.42], "O79": [9.42, 1.2, 13.67], "O80": [9.31, 9.51, 7.31], "O81": [12.42, 10.51, 11.88], "W82": [10.42, 0.08, 0.76], "W83": [8.84, 8.55, 5.81], "W84": [10.17, 8.3, 1.12], "W85": [11.03, 10.37, 7.79], "W86": [3.24, 5.53, 4.47], "W87": [8.04, 2.96, 0.77], "W88": [10.68, 10.76, 11.52], "W89": [1.42, 12.69, 8.39], "W90": [2.29, 7.68, 1.8], "W91": [10.35, 13.43, 9.11], "W92": [3.25, 9.88, 10.64], "W93": [4.38, 12.97, 6.67], "W94": [8.23, 11.22, 3.16], "W95": [5.67, 1.24, 1.8], "W96": [0.79, 9.82, 12.6], "W97": [4.19, 11.71, 12.94], "W98": [12.21, 4.47, 5.7], "W99": [10.27, 2.46, 3.47], "W100": [3.35, 1.84, 4.35], "W101": [12.07, 7.75, 4.24], "W102": [3.25, 11.8, 3.35], "W103": [0.23, 1.73, 6.3], "W104": [11.56, 11.19, 2.84], "W105": [6.52, 5.95, 2.47], "W106": [3.18, 10.04, 7.29], "W107": [0.15, 7.91, 7.59], "Zr108": [5.53, 9.05, 2.37]}}, "gap_in_hse06_ev": 3.77, "gap_in_r2scan_ev": 2.73, "levels": [{"charges": "0/−1", "above_valence_edge_in_hse06_ev": 2.3, "below_conduction_edge_in_hse06_ev": 1.46, "above_valence_edge_in_r2scan_ev": 1.38, "notes_on_hse06": ["Here the spin changes on the atoms beside the Zr, and hardly on the Zr itself."]}, {"charges": "−1/−2", "above_valence_edge_in_hse06_ev": 1.37, "below_conduction_edge_in_hse06_ev": 2.4, "above_valence_edge_in_r2scan_ev": 0.6, "notes_on_hse06": ["Here the spin changes on the atoms beside the Zr, and hardly on the Zr itself."]}, {"charges": "−2/−3", "above_valence_edge_in_hse06_ev": 3.38, "below_conduction_edge_in_hse06_ev": 0.38, "above_valence_edge_in_r2scan_ev": 2.69, "notes_on_hse06": ["Here a carrier lies mainly on the film's atoms beyond the defect's first neighbours at charge −3, in a trap that the film has anyway or that the defect made."]}, {"charges": "0/−2", "above_valence_edge_in_hse06_ev": 1.84, "below_conduction_edge_in_hse06_ev": 1.93, "above_valence_edge_in_r2scan_ev": 0.99}], "vertical_levels": [{"from_charge": "−1", "to_charge": "−2", "above_valence_edge_in_hse06_ev": 3.48, "below_conduction_edge_in_hse06_ev": 0.28}], "states_in_hse06": [{"charge": "0", "unpaired_electrons": 0, "carriers": "on or beside the defect", "lowest_of_the_charges_tried_at_fermi_levels": "below 1.84 eV", "formation_energy_in_r2scan_ev": -0.78, "bonds_of_the_added_Zr": "O at 1.93, O at 1.95, O at 2.09, O at 2.10, O at 2.18, O at 2.23 Å", "new_bonds_between_anions": ["O36–O65 at 1.49 Å"], "other_minima": [{"uncorrected_energy_over_this_in_hse06_ev": 0.16, "unpaired_electrons": 0}, {"uncorrected_energy_over_this_in_hse06_ev": 0.32, "unpaired_electrons": 0}], "unpaired_electrons_tried_in_either_method": [0, 2], "starts": {"HSE06": 3, "r²SCAN": 24}, "largest_force_ev_per_angstrom": 0.046, "relaxed_positions_of_atoms_that_moved_over_0.15_angstrom": {"O2": [4.49, 10.27, 3.02], "O9": [7.18, 10.18, 2.18], "O14": [6.89, 4.46, 1.56], "O19": [3.45, 3.51, 4.5], "O23": [7.87, 5.65, 3.85], "O36": [6.0, 7.67, 3.01], "O38": [1.54, 1.74, 4.88], "O44": [8.47, 3.83, -0.55], "O46": [8.3, 9.78, 4.58], "O47": [7.65, 7.51, 6.11], "O51": [3.85, 8.18, 1.15], "O55": [1.92, 6.11, 0.86], "O56": [5.09, 5.19, 3.69], "O60": [8.46, 12.54, 1.92], "O64": [3.06, 6.79, 3.26], "O65": [6.52, 7.33, 1.65], "O73": [10.31, 7.82, 5.06], "O76": [4.49, 13.47, 13.07], "W86": [3.16, 5.38, 4.51], "W90": [2.28, 7.51, 1.72], "W100": [3.24, 1.67, 4.33], "W102": [3.33, 11.64, 3.37], "W105": [6.54, 5.73, 2.82], "Zr108": [5.53, 9.32, 1.66]}}, {"charge": "−1", "unpaired_electrons": 1, "carriers": "on or beside the defect", "formation_energy_in_r2scan_ev": 0.6, "correction_included_in_hse06_ev": 0.01, "bonds_of_the_added_Zr": "O at 1.94, O at 2.07, O at 2.08, O at 2.08, O at 2.17, O at 2.19 Å", "atoms_with_most_spin": [{"atom": "O36", "spin": 0.9, "from_the_added_atom_angstrom": 2.2, "bonds": "W at 2.11, Zr at 2.17 Å"}], "other_minima": [{"uncorrected_energy_over_this_in_hse06_ev": 0.54, "unpaired_electrons": 1}], "unpaired_electrons_tried_in_either_method": [1], "starts": {"HSE06": 3, "r²SCAN": 15}, "largest_force_ev_per_angstrom": 0.018, "relaxed_positions_of_atoms_that_moved_over_0.15_angstrom": {"O2": [4.56, 10.28, 3.01], "O9": [7.21, 10.0, 2.23], "O19": [3.59, 3.5, 4.41], "O23": [7.77, 6.34, 3.44], "O27": [2.08, 10.72, 3.94], "O36": [5.69, 7.79, 3.43], "O38": [1.62, 1.78, 4.88], "O45": [3.2, 0.0, 3.61], "O51": [3.7, 8.33, 1.23], "O55": [1.94, 6.09, 1.0], "O56": [4.93, 5.34, 3.29], "O61": [3.71, 5.89, 5.94], "O64": [2.96, 6.96, 3.39], "O65": [6.21, 7.19, 1.06], "W86": [3.25, 5.36, 4.42], "W90": [2.21, 7.55, 1.81], "W100": [3.31, 1.65, 4.31], "W102": [3.41, 11.59, 3.38], "W105": [6.4, 6.05, 2.47], "Zr108": [5.59, 9.07, 1.69]}}, {"charge": "−2", "unpaired_electrons": 0, "lowest_of_the_charges_tried_at_fermi_levels": "above 1.84 eV and below 3.38 eV", "formation_energy_in_r2scan_ev": 1.2, "correction_included_in_hse06_ev": 0.09, "bonds_of_the_added_Zr": "O at 1.97, O at 2.00, O at 2.05, O at 2.10, O at 2.11, O at 2.31 Å", "unpaired_electrons_tried_in_either_method": [0, 2], "starts": {"HSE06": 2, "r²SCAN": 10}, "largest_force_ev_per_angstrom": 0.025, "relaxed_positions_of_atoms_that_moved_over_0.15_angstrom": {"O2": [4.55, 10.24, 3.05], "O9": [7.21, 10.06, 2.15], "O13": [5.09, 10.68, 0.38], "O14": [6.85, 4.5, 1.61], "O19": [3.53, 3.46, 4.49], "O21": [11.9, 0.94, 13.02], "O23": [7.88, 6.1, 3.48], "O27": [2.08, 10.71, 3.97], "O33": [1.75, 0.28, 9.88], "O36": [5.78, 7.79, 3.43], "O38": [1.59, 1.72, 4.89], "O44": [8.43, 3.87, -0.5], "O45": [3.19, -0.03, 3.63], "O51": [3.72, 8.29, 1.2], "O52": [2.87, 11.62, 1.51], "O55": [1.9, 6.1, 0.93], "O56": [4.95, 5.25, 3.44], "O61": [3.64, 5.9, 5.97], "O64": [2.95, 6.88, 3.34], "O65": [6.29, 7.12, 1.11], "W82": [10.29, 0.23, 0.77], "W86": [3.25, 5.33, 4.43], "W87": [7.83, 3.16, 0.9], "W90": [2.22, 7.53, 1.78], "W100": [3.29, 1.61, 4.33], "W102": [3.41, 11.55, 3.39], "W105": [6.37, 6.19, 2.7], "Zr108": [5.63, 8.94, 1.8]}}, {"charge": "−3", "unpaired_electrons": 1, "carriers": "some trapped elsewhere in the film", "lowest_of_the_charges_tried_at_fermi_levels": "above 3.38 eV", "formation_energy_in_r2scan_ev": 3.89, "correction_included_in_hse06_ev": 0.03, "bonds_of_the_added_Zr": "O at 1.97, O at 2.00, O at 2.06, O at 2.10, O at 2.10, O at 2.29 Å", "atoms_with_most_spin": [{"atom": "W85", "spin": 0.68, "from_the_added_atom_angstrom": 8.2, "bonds": "O at 1.68, O at 1.99, O at 1.99, O at 2.01, O at 2.05, O at 2.21 Å"}], "unpaired_electrons_tried_in_either_method": [1], "starts": {"HSE06": 2, "r²SCAN": 7}, "largest_force_ev_per_angstrom": 0.018, "relaxed_positions_of_atoms_that_moved_over_0.15_angstrom": {"O2": [4.55, 10.25, 3.05], "O9": [7.21, 10.07, 2.13], "O13": [5.09, 10.68, 0.38], "O14": [6.88, 4.51, 1.59], "O18": [1.29, 0.5, 7.15], "O19": [3.56, 3.47, 4.45], "O21": [11.9, 0.93, 13.04], "O23": [7.9, 6.12, 3.46], "O27": [2.07, 10.71, 3.96], "O33": [1.77, 0.23, 9.91], "O36": [5.8, 7.8, 3.41], "O38": [1.59, 1.75, 4.85], "O44": [8.47, 3.86, -0.49], "O45": [3.18, -0.03, 3.6], "O51": [3.72, 8.29, 1.2], "O55": [1.89, 6.1, 0.92], "O56": [4.98, 5.26, 3.43], "O61": [3.68, 5.89, 5.96], "O64": [2.96, 6.87, 3.32], "O65": [6.28, 7.14, 1.09], "O75": [8.94, 7.38, 0.73], "W82": [10.29, 0.21, 0.79], "W86": [3.26, 5.33, 4.43], "W87": [7.85, 3.16, 0.91], "W90": [2.22, 7.53, 1.77], "W100": [3.28, 1.62, 4.31], "W102": [3.41, 11.56, 3.4], "W105": [6.39, 6.21, 2.68], "Zr108": [5.62, 8.96, 1.79]}}]}